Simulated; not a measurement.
{"formula": "Mg2ScNbN4", "space_group": "P2/m", "property": "electric field gradients and quadrupole couplings", "method": {"name": "r²SCAN", "program": "dft", "known_error": "In our tests on 74 crystals, 83 quadrupole couplings of various elements lay typically 10% from the measured ones, and within 25% four times in five, though small ones can be far off."}, "notes": ["The gradients are for atoms at rest. Vzz is the tensor's principal value of largest size. A coupling is the size of eQVzz/h, for the isotope's tabulated quadrupole moment Q (Stone, IAEA, INDC(NDS)-0833, 2021). A site's number counts its element's sites in the structure's order."], "values": {"sites": {"Mg1": {"Vzz_1e21_V_per_m2": -0.27, "asymmetry": 0.1, "isotope": "25Mg", "quadrupole_coupling_size_MHz": 1.32, "highest_NQR_line_MHz": 0.396}, "Mg2": {"Vzz_1e21_V_per_m2": -0.073, "asymmetry": 0.5, "isotope": "25Mg", "quadrupole_coupling_size_MHz": 0.353, "highest_NQR_line_MHz": 0.101}, "Sc": {"Vzz_1e21_V_per_m2": 0.76, "asymmetry": 0.15, "isotope": "45Sc", "quadrupole_coupling_size_MHz": 4.04, "highest_NQR_line_MHz": 0.864}, "Nb": {"Vzz_1e21_V_per_m2": -7.69, "asymmetry": 0.03, "Vzz_axis": "towards a neighbouring N", "isotope": "93Nb", "quadrupole_coupling_size_MHz": 59.5, "highest_NQR_line_MHz": 9.92}, "N1": {"Vzz_1e21_V_per_m2": 0.25, "asymmetry": 0.73, "isotope": "14N", "quadrupole_coupling_size_MHz": 0.122, "highest_NQR_line_MHz": 0.113}, "N2": {"Vzz_1e21_V_per_m2": -1.37, "asymmetry": 0.04, "isotope": "14N", "quadrupole_coupling_size_MHz": 0.676, "highest_NQR_line_MHz": 0.514}}}, "structure": {"cell": {"a": 5.357, "b": 3.126, "c": 5.408, "beta": 109.3}, "sites": [["Mg", "1a", 0, 0, 0], ["Mg", "1f", 0, 0.5, 0.5], ["Sc", "1e", 0.5, 0.5, 0], ["Nb", "1g", 0.5, 0, 0.5], ["N", "2m", 0.2645, 0, 0.7416], ["N", "2n", 0.2653, 0.5, 0.265]], "relaxed_in": "r²SCAN", "starting_structure": "a calculated one from the Alexandria database"}, "ground_state": {"method": "r²SCAN", "program": "dft", "energy_above_hull_meV_per_atom": 33, "magnetic_order": "none"}, "notes_on_the_results": {"notes": ["By Löwdin's projections, Nb's d orbitals hold 3.49 electrons, and dxy + dx²−y² − (dxz + dyz)/2 − dz² is −0.08, with z along the axis of Vzz. These counts move charge from anions to cations, so they compare only between sites with like neighbours, and to about 0.03 electron. A positive imbalance makes Vzz more positive, but uneven p orbitals, which aren't counted, often outweigh it.", "The remaining notes are on the crystal's structure and ground state.", "At its size, the gap in r²SCAN is typically 20 to 40% too narrow, by our tests, and can be under half the real one."]}, "run_times": {"this_property": ["r²SCAN single point with electric field gradients (8 atoms, 420 k-points): 10 s on 4 vCPUs (AMD EPYC).", "r²SCAN single point (8 atoms, 420 k-points): 11 s on 4 vCPUs (AMD EPYC).", "Together these used 84 vCPU-seconds."]}}